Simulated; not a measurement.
{"formula": "Sc3Ga5O12", "space_group": "Ia-3d", "property": "point defect", "of": {"defect": "Mn on Sc's site"}, "method": {"name": "r²SCAN supercell at one k-point, searched from several starting structures in PBEsol, relaxed in VASP, given its energies by single points in our DFT code, corrected for its size, and set against HSE06's band edges", "program": "VASP 6.6.1 for the supercells' structures, with our DFT code for their energies, our DFT code for the band edges and the permittivity, and pydefect 0.10.1 for the correction", "known_error": "Twenty-nine levels of Ti to Cu, nearly all in tetrahedral semiconductors, were 0.2 eV from measured ones on average, but both in gaps of over 3.5 eV were 0.8 too high; formation energies were 0.5 eV off for Schottky and Frenkel pairs, nearly all in halides, and a like calculation of neutral oxygen vacancies was 0.8 eV off. All those tests but the oxygen vacancies' had VASP's energies for the supercells, and not our DFT code's. The cells weren't relaxed again in our DFT code, which would usually change the energies only slightly. A capture's relaxation and emission peak are more sensitive to that."}, "notes": ["The remaining notes are on the crystal's structure and ground state.", "The gap in r²SCAN is typically 20 to 30% too narrow, by our tests."], "caution": "Some of these results are doubtful; see the notes after them.", "values": {"host_band_gap_eV": 5.45, "stable_charges": [2, 1, 0, -1], "further_charges_may_be_stable": true, "transition_levels": [{"charges": "+2/+1", "above_valence_band_eV": 0.32, "below_conduction_band_eV": 5.13}, {"charges": "+1/0", "above_valence_band_eV": 1.64, "below_conduction_band_eV": 3.81}, {"charges": "0/-1", "above_valence_band_eV": 2.35, "below_conduction_band_eV": 3.1}], "formation_energy_with_fermi_level_at_valence_band_top_eV": {"+4": -0.13, "+2": -0.63, "+1": -0.32, "0": 1.32, "-1": 3.67}, "formation_energy_with_fermi_level_in_mid_gap_eV": 0.95, "growth_for_these_energies": {"favours_the_defect": "most", "chemical_potentials_from_elements_at_0_K_eV": {"Mn": -2.82, "Sc": -7.14}, "in_equilibrium_with": ["the phases into which the crystal would decompose, in its place", "solid Ga₂O₃ from the Materials Project", "solid ScGaO₃ from the Materials Project", "solid MnScO₃ from the Materials Project"]}, "unpaired_electrons": {"+2": 4, "+1": 3, "0": 4, "-1": 5}, "capture_of_a_carrier": {"charge_before": 0, "captures": "electron", "zero_phonon_line_eV": 3.1, "relaxation_energy_eV": null, "mean_phonon_energy_meV": null, "huang_rhys_factor": null, "classical_barrier_to_nonradiative_capture_eV": null, "emission_peak_if_radiative_eV": null, "emission_width_at_300_K_eV": null}}, "structure": {"cell": {"a": 11.95}, "sites": [["Sc", "24c", 0.125, 0, 0.25], ["Ga", "16a", 0, 0, 0], ["Ga", "24d", 0.375, 0, 0.25], ["O", "96h", 0.0242, 0.0596, 0.6519]], "relaxed_in": "r²SCAN", "starting_structure": "a calculated one from the Alexandria database"}, "ground_state": {"method": "r²SCAN", "program": "our DFT code", "energy_above_hull_meV_per_atom": 51, "magnetic_order": "none"}, "notes_on_the_results": {"notes": ["Charges from +4 to −2 were calculated, in a supercell of 80 atoms whose images lie 10.3 Å apart. There, at one mean-value k-point, away from Γ, VASP relaxed 46 defect structures with PBEsol, and then, with r²SCAN, the best at each charge that the defect held. A relaxation stops, often at its first step in the second functional, once it is predicted to gain under 4 meV more in the first or 8 meV in the second, and that gain is counted. One that runs out of steps may have up to 50 meV left. The size correction (after Kumagai and Oba) uses a static permittivity of 21.", "Aligned by the mean electrostatic potential, HSE06's valence-band top lies 0.73 eV below r²SCAN's, and its conduction-band bottom 0.48 eV above r²SCAN's, whose gap is 4.23 eV with the supercell's settings. Unless it is said below, a deep level stays put while those edges move, so its depth changes by that edge's shift.", "The formation energies and levels are from single points in our DFT code with r²SCAN, at the same k-point, on the structures that VASP relaxed: the perfect cell's and the defect's at charges of +4, +3, +2, +1, 0, −1 and −2. The elements' energies are our DFT code's too, as the chemical potentials are. The structures, the spins, the orbitals that decide which states count and the relaxation that follows a capture are VASP's. So are r²SCAN's own gap and band edges above, and the energy by which the perfect crystal traps a carrier, which therefore compares only roughly with the energies here.", "At a charge of +2, with four unpaired electrons and 73% of the atoms' spin on one Mn, it has 6 O at 1.94 to 2.09 Å, where Sc had 8 O at 2.25 to 2.32 Å (of which 2 O are now 2.72 to 2.97 Å away). At a charge of +1, with three unpaired electrons and 93% of the atoms' spin on one Mn, it has 6 O at 1.90 to 2.24 Å, where Sc had 8 O at 2.25 to 2.32 Å (of which 2 O are now 2.99 Å away), and lies 0.6 Å off the site. At a charge of 0, with four unpaired electrons and 93% of the atoms' spin on one Mn, it has 6 O at 2.02 to 2.37 Å, where Sc had 8 O at 2.25 to 2.32 Å (of which 2 O are now 2.56 to 2.59 Å away). At a charge of −1, with five unpaired electrons and 96% of the atoms' spin on one Mn, it has 8 O at 2.34 to 2.37 Å, where Sc had 8 O at 2.25 to 2.32 Å.", "At a charge of +4 it or the atoms near it can rearrange, but the best such structure that was found misses being stable by 0.51 eV where it comes nearest: it has 6 O at 1.66 to 2.02 Å, where Sc had 8 O at 2.25 to 2.32 Å (of which 2 O are now 3.11 to 3.22 Å away), and lies 0.6 Å off the site, and one O atom has moved 1.1 Å towards the defect's site.", "These energies put the crystal 51 meV per atom above its competing phases of other formulas, so it is taken as level with them, which narrows the chemical potentials' range or fixes them.", "At a charge of 0 the defect can capture an electron from the conduction-band bottom, which frees 3.10 eV. The energy that the atoms then give to phonons is too sensitive to the small forces that were left on the initial structure, so it isn't given, and nor is what follows from it. Any error in HSE06's gap passes into these energies. Transitions within Mn's own d or f shells weren't calculated. The electron is taken from its band's edge, though by this method it first traps itself in this crystal, by 0.24 eV, which would lower the zero-phonon line by as much.", "Where Mn has a partly filled d or f shell, its levels are less sure, since r²SCAN misplaces such a shell. At a charge of +4 a state with four unpaired electrons lay lowest in PBEsol, but had some of its charge in a band. So the one that was kept, with no unpaired electrons, may be an excited state, and that charge more stable than it seems.", "These numbers aren't settled, and are only for information. With the Fermi level at the valence-band top, the formation energy came out at −0.32 eV at a charge of +3.", "With the Fermi level at the valence-band top, the formation energy is 13.05 eV at a charge of −2. By these runs that charge is never stable, and in a larger cell the defect may not keep it.", "O₂ is taken as no richer than at 1000 K and 1 bar, and all else is at 0 K. With the Fermi level less than 0.32 eV above the valence-band top, or less than 1.77 eV below the conduction-band bottom, its energy is below zero, so it would form until it had pushed the Fermi level back. No growth is in equilibrium with so unstable a crystal. Its own atoms' chemical potentials are on average 0.05 eV higher than those that are used, and one element's may be many times that, which would shift the formation energies, but not the levels.", "The level (+2/+1) lies inside r²SCAN's own valence band, and would leave the gap if it moved with that edge to HSE06's. By this method, the last hole at a charge of +2 is bound hardly more deeply, if at all, than one that traps itself in the perfect crystal, which gains 0.66 eV with its self-interaction avoided. So it may belong or pass to the host, and that charge may not be stable. Only the nearest neighbours are listed, so longer bonds may be left out. HSE06 often makes so wide a gap too narrow, by a few tenths of an eV or, in the widest, by over 2 eV, so levels may lie further from one edge or both than is given, and one just inside the true gap may be missed. The edges' error also passes into the formation energies of charged states, and of those with a shallow or localised carrier."]}, "run_times": {"this_property": ["Our DFT code, r²SCAN single point (80 atoms, 3×3×3 k-mesh): 19 s on 4 vCPUs (Intel Xeon 6975P-C).", "Our DFT code, HSE06 single point (80 atoms, 2×2×2 k-mesh): 4.2 min on 16 vCPUs (Intel Xeon).", "Our DFT code, r²SCAN single point with band energies (80 atoms, 3×3×3 k-mesh, bands at 4 k-points): 25 s on 4 vCPUs (Intel Xeon 6975P-C).", "Our DFT code, r²SCAN DFPT Γ-point phonons, permittivity and Born charges with their ground state (80 atoms, 3×3×3 k-mesh, further k-points of its own for the field's response): 11 s on one H100 GPU.", "pydefect, finite-size charge corrections, 48 runs: 2 to 4 s each on 4 vCPUs (AMD EPYC), summing to 1.8 min.", "Our DFT code, r²SCAN single point, 8 runs (80 atoms, 1 k-point): from 23 s (charged cell) to 53 s (spin-polarised, charged cell) on 4 vCPUs (Intel Xeon), summing to 5.4 min.", "Its runs, timed or not, include those on the perfect crystal, and any on an element, but not those behind its hull of competing phases."]}}